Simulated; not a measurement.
{"series": "The Σ5 (001) twist boundary in rock salt crystals", "what_changes": "the crystal", "about": "These values are gathered from the members' own records, and the series may have further members that aren't given here. A pair of members is compared in the methods that have both. The methods disagree on it if two put it in opposite orders, each by more than any stated margin, and it's otherwise too close to tell if one is within that margin. Signs are counted likewise. A percentage is null where the mean size is within the margin. Agreement between methods doesn't show that they're right.", "quantities": [{"quantity": "the boundary's energy, in J/m²"}, {"quantity": "the work of separation, in J/m²"}, {"quantity": "the excess volume, in Å³/Å²", "methods_and_checks": [{"for": ["HfN", "TaC", "TiC", "TiN", "ZrN"], "about": "DFT at 0 K in the DFT code, on the lowest form that a search with potentials found, but for any that was set aside. r²SCAN relaxed it, and PBEsol and RPBE are single points, scaled to their own bulk volumes. The boundary has the crystal's own composition. The parted faces keep the boundary's repeat, with no larger reconstruction, and may keep part of the boundary. A larger repeat or a further search may find a weaker cut. Our energies of conducting compounds' boundaries have no lab check, as we found no usable measurement."}, {"for": ["MgO"], "about": "DFT at 0 K in the DFT code, on the lowest form that a search with potentials found, but for any that was set aside. r²SCAN relaxed it, and HSE06 and PBEsol are single points, scaled to their own bulk volumes. The boundary has the crystal's own composition. The parted faces keep the boundary's repeat, with no larger reconstruction, and may keep part of the boundary. A larger repeat or a further search may find a weaker cut. Too few measurements could be compared to pass or fail our energies of oxides' boundaries. The mean error of r²SCAN was 0.83 J/m² for 2 loosely measured polycrystals, MgO and Al₂O₃ (45% of their size). Two or three ordered boundaries stood for each."}], "members": [{"member": "HfN", "r²SCAN": 0.58}, {"member": "MgO", "r²SCAN": 0.56}, {"member": "TaC", "r²SCAN": 0.6}, {"member": "TiC", "r²SCAN": -0.02}, {"member": "TiN", "r²SCAN": 0.51}, {"member": "ZrN", "r²SCAN": 0.57}]}]}